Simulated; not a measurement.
{"formula": "CoAuZn6", "space_group": "P4/mmm", "property": "a calculation that gave no result", "of": {"calculation": "a Mössbauer calculation", "settings": {"element": "Au"}}, "method": {"name": "a Mössbauer calculation, for the crystal as relaxed in r²SCAN", "program": "dft"}, "notes": ["The remaining notes are on the crystal's structure and ground state.", "r²SCAN puts the magnetic metals Cr, Fe and Co too low in energy beside many of their compounds, so one that has been made can seem unstable, most of all where that element is among its competing phases.", "r²SCAN can give a metal moments that are too large, or that the real one lacks, and can choose the wrong order."], "caution": "The crystal's structure or ground state is in some doubt; see the notes after the results.", "structure": {"cell": {"a": 3.767, "c": 7.787}, "sites": [["Co", "1a", 0, 0, 0], ["Au", "1b", 0, 0, 0.5], ["Zn", "1c", 0.5, 0.5, 0], ["Zn", "1d", 0.5, 0.5, 0.5], ["Zn", "4i", 0, 0.5, 0.2368]], "relaxed_in": "r²SCAN", "starting_structure": "a calculated one from the Alexandria database"}, "ground_state": {"method": "r²SCAN", "program": "dft", "energy_above_hull_meV_per_atom": 65, "magnetic_order": "antiferromagnetic", "kind_of_order_is_decided_in_this_method": false}, "notes_on_the_results": {"notes": ["The electrons settled in another state when they were calculated again.", "The remaining notes are on the crystal's structure and ground state.", "The magnetic order is undecided, since a start with parallel spins from this structure ends lower.", "Relaxed from the crystal's structure, a start with parallel spins ends as low or lower, so the magnetic order is in doubt."]}, "run_times": {"this_calculation": ["r²SCAN single point with electric field gradients, 3 runs (16 atoms, 864 k-points, spin-polarised, 800 eV cutoff): 2.2 to 5.0 min each on 16 vCPUs (AMD EPYC), summing to 9.5 min."]}}